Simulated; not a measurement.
{"formula": "YPt7Sn2Ge2", "space_group": "I4/mmm", "property": "optical response and colour of a metal", "method": {"name": "r²SCAN", "program": "dft", "known_error": "In our tests on 21 metals, its reflectance near 633 nm missed the measured one by 4 percentage points in the median, but by 19 to 28 in copper, TiN and AuAl₂, and in an earlier test by 38 in VN."}, "notes": ["The spectrum is that of independent particles, without local fields or spin–orbit coupling. The free electrons' damping isn't calculated, but taken as 0.1 eV. The transitions between bands are smeared by 0.1 eV, and their lifetimes, which would smooth peaks and dips, are left out.", "A reflectance is a flat surface's at normal incidence, and the colour is that of its mirror reflection in daylight. They and ε are means over polarisations. The film is free-standing and has that mean ε, and the sunlight is AM1.5G. The sphere is far smaller than the wavelength, and a value for a range is a mean over photon energy. The dip is the lowest clear local minimum from 390 to 750 nm, and its place is only rough.", "The lowest plasmon is taken as the first energy at which ε₁ rises through zero with an ε₂ under 2, or under 5 if that zero is sharp. The strongest peak of energy loss can lie far higher. Over 8 eV ε₁ often grazes zero, so the plasmon can be many eV wide, and another zero could have counted. Its energy hasn't been tested against measurement."], "structure": {"cell": {"a": 3.911, "c": 31.119}, "sites": [["Y", "2a", 0, 0, 0], ["Pt", "2b", 0, 0, 0.5], ["Pt", "4e", 0, 0, 0.3017], ["Pt", "8g", 0, 0.5, 0.0713], ["Sn", "4e", 0, 0, 0.2132], ["Ge", "4e", 0, 0, 0.3799]], "relaxed_in": "r²SCAN", "starting_structure": "a calculated one from the Alexandria database"}, "values": {"unscreened_plasma_energy_of_free_electrons_eV": 4.39, "least_unscreened_plasma_energy_over_polarisations_eV": 2.86, "polarisation_of_plasmon_and_onset": "across c", "lowest_plasmon_eV": 14.13, "interband_onset_eV": null, "reflectance_percent": {"450 nm": 58, "550 nm": 54, "633 nm": 54, "650 nm": 54}, "permittivity_at_633_nm": {"ε1": -0.72, "ε2": 20}, "dip_in_reflectance": {"wavelength_nm": 520, "reflectance_percent": 52}, "interband_ε2": {"0.5 eV": 85, "0.75 eV": 68, "1 eV": 39, "1.25 eV": 26, "1.5 eV": 20, "2 eV": 20, "3 eV": 15, "5 eV": 6.0}, "plasmonic_quality_−ε1/ε2_at_633_nm": 0.04, "colour_CIELAB": {"L*": 78, "a*": 3, "b*": -3, "C*": 4}, "sunlight_absorbed_by_an_opaque_piece_percent": 37, "daylight_through_a_10_nm_film_percent": 23, "width_of_hyperbolic_range_eV": 0.0, "absorption_of_a_small_sphere_in_water_um2_per_um3": {"400 to 700 nm": 14, "700 to 1350 nm": 5.4}, "mean_interband_ε2_from_800_to_2500_nm": 46}, "ground_state": {"method": "r²SCAN", "program": "dft", "energy_above_hull_meV_per_atom": 111, "magnetic_order": "none"}, "notes_on_the_results": {"notes": ["The free electrons' plasma energy is 4.39 eV (5.0 across c and 2.9 along c). The plasmon is given for light polarised across c, where the crystal conducts best. That polarisation's ε₁ first rises through zero at 9.18 eV, but with an ε₂ of 2.6 that is too damped to count as a plasmon. With such a loss a zero counts only if its width is under a fifth of its energy, and this one's width is 6.78 eV. The lowest zero that is sharp, or has little loss, is the plasmon at 14.13 eV.", "For light polarised across c, the ε₂ of the transitions between bands is already over 1 at 0.3 eV, the lowest energy that is looked at, so no onset is given. A clear window, in which it stays under 1 just above the plasmon, is looked for only where the plasmon lies under 5 eV.", "At 633 nm, by axis, ε is −2.2 + 20i across c and 2.3 + 18i along c. Depending on the polarisation, it reflects 56% across c and 50% along c, a contrast of 6 points.", "The absorption of a small sphere of it in water has no strong, clear peak between 0.5 and 5 eV, but rises to 85 μm² per μm³ by 5 eV. The sphere's plasmon needs ε₁ near −3.5 and a small ε₂.", "From 5.47 eV to 6.36 eV, ε₁ is negative for one polarisation and positive for another, and that is the widest of several such stretches. But to count as hyperbolic it has to be larger in size than ε₂ in both, and no such range is 0.05 eV wide. Within that stretch it comes nearest at 5.84 eV, where ε is −2.0 + 5.7i across c and 0.93 + 7.0i along c."]}, "run_times": {"this_property": ["r²SCAN single point with independent-particle optics (12 atoms, 256 k-points, 128-point k-mesh for the optics, 207 bands, k·p interpolation between the k-points): 2.3 min on 4 vCPUs (AMD EPYC)."]}}